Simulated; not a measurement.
{"formula": "BaCuCrS3", "space_group": "Cmcm", "property": "effective masses", "method": {"name": "r²SCAN without spin–orbit coupling or phonons, as the bare bands' conductivity masses, averaged over each edge's carriers at 300 K", "program": "The DFT code and BoltzTraP2 26.3.1", "known_error": "We have no test on magnets, whose masses depend strongly on the functional."}, "notes": ["A carrier's mass is the harmonic mean over directions.", "The distance to the next band is the least at one k-point, among the states within 0.1 eV of the edge.", "A density-of-states mass is that of one band with both spins which would hold as many carriers.", "The moments are held in their order, which a real crystal may have lost at 300 K. Another order, even of nearly the same energy, can halve or double a heavy mass.", "Coordinates of k are in the reciprocal axes of the conventional cell.", "The remaining notes are on the crystal's structure and ground state.", "r²SCAN can choose the wrong magnetic order, or give one to a crystal that really has none."], "caution": "Some of these results are doubtful; see the notes after them.", "structure": {"cell": {"a": 3.823, "b": 13.205, "c": 9.531}, "sites": [["Ba", "4c", 0, 0.2518, 0.25], ["Cu", "4c", 0, 0.5327, 0.25], ["Cr", "4a", 0, 0, 0], ["S", "4c", 0, 0.9387, 0.25], ["S", "8f", 0, 0.3799, 0.5446]], "relaxed_in": "r²SCAN", "starting_structure": "a calculated one from the Alexandria database"}, "values": {"electron_mass_mₑ": 0.91, "electron_masses_by_direction_mₑ": {"along c": 0.36, "along a": 2.2, "along b": 13}, "electron_density_of_states_mass_mₑ": 1.7, "effective_density_of_conduction_states_at_300_K_per_cm3": 5.4e+19, "conduction_bottom_at": "near k = (0.46, 1, 0)", "distance_to_the_next_conduction_band_of_its_spin_eV": 0.36, "distance_to_the_conduction_bottom_of_the_other_spin_eV": 0.81, "hole_mass_mₑ": 0.97, "hole_masses_by_direction_mₑ": {"along a": 0.42, "along c": 1.9, "along b": 5.1}, "hole_density_of_states_mass_mₑ": 1.0, "effective_density_of_valence_states_at_300_K_per_cm3": 2.5e+19, "valence_top_at": "Γ", "distance_to_the_next_valence_band_of_its_spin_eV": 0.12, "distance_to_the_valence_top_of_the_other_spin_eV": 0.04}, "ground_state": {"method": "r²SCAN", "program": "dft", "energy_above_hull_meV_per_atom": 21, "magnetic_order": "ferromagnetic"}, "notes_on_the_results": {"notes": ["The gap of these bands, 0.26 eV, is well under HSE06's, 0.81, but HSE06 can overstate the gaps of such compounds, so either may be the nearer.", "The real crystal may be a metal, without these band edges.", "The remaining notes are on the crystal's structure and ground state.", "Calculated moments can open a gap as narrow as this crystal's in one that is really a metal, as r²SCAN's do in TaSe₂, though a real gap may also be wider."]}, "run_times": {"this_property": ["r²SCAN single point with band energies, 6 runs (12 atoms, 160 k-points, spin-polarised): from 15 s (bands at 66 k-points) to 34 s (bands at 281 k-points) on 16 vCPUs (AMD EPYC), summing to 2.8 min.", "r²SCAN single point with band energies (12 atoms, 160 k-points, bands at 1 k-point, spin-polarised): 29 s on 4 vCPUs (AMD EPYC).", "BoltzTraP2, band interpolation and Boltzmann transport (12 atoms, 10 bands, 745 irreducible k-points): 32 s on 4 vCPUs (Intel Xeon).", "Together these used 49 vCPU-minutes."]}}